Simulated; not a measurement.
{"formula": "C24H24Cl6Sb", "space_group": "P-1", "property": "optical response and colour of a metal", "method": {"name": "r²SCAN+rVV10", "program": "dft", "known_error": "In our tests on 21 metals, its reflectance near 633 nm missed the measured one by 4 percentage points in the median, but by 19 to 28 in copper, TiN and AuAl₂, and in an earlier test by 38 in VN."}, "notes": ["The spectrum is that of independent particles, without local fields or spin–orbit coupling. The free electrons' damping isn't calculated, but taken as 0.1 eV. The transitions between bands are smeared by 0.1 eV, and their lifetimes, which would smooth peaks and dips, are left out.", "A reflectance is a flat surface's at normal incidence, and the colour is that of its mirror reflection in daylight. They and ε are means over polarisations. The film is free-standing and has that mean ε, and the sunlight is AM1.5G. The sphere is far smaller than the wavelength, and a value for a range is a mean over photon energy. The dip is the lowest clear local minimum from 390 to 750 nm, and its place is only rough.", "The lowest plasmon is taken as the first energy at which ε₁ rises through zero with an ε₂ under 2, or under 5 if that zero is sharp. The strongest peak of energy loss can lie far higher."], "caution": "Some of these results are doubtful; see the notes after them.", "values": {"unscreened_plasma_energy_of_free_electrons_eV": 0.87, "least_unscreened_plasma_energy_over_polarisations_eV": 0.05, "polarisation_of_plasmon_and_onset": "in the direction in which the crystal conducts best", "lowest_plasmon_eV": 0.88, "interband_onset_eV": 6.27, "width_of_clear_window_above_plasmon_eV": 5.39, "reflectance_percent": {"450 nm": 12, "550 nm": 7, "633 nm": 16, "650 nm": 15}, "permittivity_at_633_nm": {"ε1": 4.8, "ε2": 2.2}, "dip_in_reflectance": {"wavelength_nm": 560, "reflectance_percent": 7}, "interband_ε2": {"0.5 eV": 0.0, "0.75 eV": 0.01, "1 eV": 0.04, "1.25 eV": 0.02, "1.5 eV": 0.05, "2 eV": 2.6, "3 eV": 0.52, "5 eV": 0.93}, "colour_CIELAB": {"L*": 37, "a*": 15, "b*": -6, "C*": 17}, "sunlight_absorbed_by_an_opaque_piece_percent": 87, "daylight_through_a_10_nm_film_percent": 91, "width_of_hyperbolic_range_eV": 0.52, "absorption_of_a_small_sphere_in_water_um2_per_um3": {"400 to 700 nm": 2.5, "700 to 1350 nm": 0.39}, "mean_interband_ε2_from_800_to_2500_nm": 0.02}, "structure": {"cell": {"a": 6.679, "b": 9.69, "c": 10.132, "alpha": 86.68, "beta": 73.48, "gamma": 73.71}, "sites": [["C", "2i", 0.0214, 0.4283, 0.5252], ["C", "2i", 0.0313, 0.5922, 0.331], ["C", "2i", 0.1156, 0.3097, 0.4306], ["C", "2i", 0.1196, 0.4755, 0.2407], ["C", "2i", 0.1609, 0.336, 0.2897], ["C", "2i", 0.1648, 0.1585, 0.4787], ["C", "2i", 0.3756, 0.7689, 0.5399], ["C", "2i", 0.3858, 0.6533, 0.6271], ["C", "2i", 0.4087, 0.4098, 0.8151], ["C", "2i", 0.4436, 0.7467, 0.3975], ["C", "2i", 0.4656, 0.5114, 0.5732], ["C", "2i", 0.4784, 0.3911, 0.6616], ["Sb", "1a", 0, 0, 0], ["H", "2i", -0.0031, 0.3001, 0.7091], ["H", "2i", 0.0158, 0.1248, 0.5174], ["H", "2i", 0.1585, 0.4922, 0.1306], ["H", "2i", 0.23, 0.2455, 0.2174], ["H", "2i", 0.2399, 0.1462, 0.5628], ["H", "2i", 0.2732, 0.0859, 0.394], ["H", "2i", 0.2337, 0.4594, 0.8524], ["H", "2i", 0.3145, 0.8771, 0.5838], ["H", "2i", 0.3315, 0.673, 0.7374], ["H", "2i", 0.4371, 0.8377, 0.3298], ["H", "2i", 0.4464, 0.3061, 0.864], ["H", "2i", 0.488, 0.48, 0.8488], ["Cl", "2i", 0.0376, 0.747, 0.9927], ["Cl", "2i", 0.1125, 0.9716, 0.2055], ["Cl", "2i", 0.3678, 0.9612, 0.8647]], "relaxed_in": "r²SCAN+rVV10", "starting_structure": "a measured one from the Crystallography Open Database"}, "ground_state": {"method": "r²SCAN+rVV10", "program": "dft", "energy_above_hull_meV_per_atom": 93, "magnetic_order": "none"}, "notes_on_the_results": {"notes": ["The free electrons' plasma energy is 0.87 eV (1.5 along a, 0.1 perpendicular to the ac plane and 0.0 perpendicular to the ab plane). The plasmon is given for light polarised in the direction in which the crystal conducts best. With the transitions between bands, the lowest plasmon lies at 0.88 eV, where that polarisation's ε₁ rises through zero and ε₂, with the free electrons' part, is 0.35.", "Up to 8 eV, the mean ε₂ of the transitions between bands has 5 peaks, of which the lowest in energy and the most prominent are 2.6 at 2.0 eV, 3.0 at 3.5 eV, 5.4 at 4.3 eV and 3.7 at 6.6 eV. For light polarised in the direction in which the crystal conducts best, the ε₂ of the transitions between bands first reaches 1 at 6.27 eV. It stays under 1 from the plasmon up to 6.27 eV, which is a clear window of 5.39 eV.", "At 633 nm, by axis, ε is 2.4 + 0.04i along a, 5.5 + 3.3i at 42° from b and 6.5 + 3.4i at 42° from c. Depending on the polarisation, the reflectance runs from 5 to 23%, a contrast of 19 points by the unrounded values.", "Between 0.5 and 5 eV, a small sphere of it in water absorbs with its most prominent peak at 4.62 eV, where its cross-section for each volume is 55 μm² per μm³ and ε is −1.6 + 2.6i for the polarisation that absorbs most. The sphere's plasmon needs ε₁ near −3.5 and a small ε₂.", "From 0.3 eV, the lowest energy that is looked at, to 0.82 eV the crystal is hyperbolic: ε₁ is negative for one polarisation and positive for another, and in both larger in size than ε₂. The loss matters least at 0.51 eV, where ε is −5.6 + 1.7i along a and 4.2 + 0.00i at 27° from c. Its upper end is set by the negative ε₁, and just beyond it ε is −0.36 + 0.41i along a.", "Its free electrons move almost only along one direction. Such a metal often opens a gap by a Peierls distortion, which needs a larger cell or less symmetry than the relaxation allows.", "The remaining notes are on the crystal's structure and ground state.", "The ground state's Fermi level lies about 0.8 eV above a gap of about 0.5 eV, with 3 electrons between them for every 55 atoms, and about 0.3 eV below a gap of about 0.6 eV, with 1 hole between them for every 55 atoms."]}, "run_times": {"this_property": ["r²SCAN+rVV10 single point with independent-particle optics (55 atoms, 120 k-points, 286 bands, k·p interpolation between the k-points): 82 s on 16 vCPUs (AMD EPYC)."]}}